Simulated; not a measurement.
{"formula": "NaLiAl2Te4", "space_group": "I-4", "property": "band gap", "method": {"name": "HSE06, without phonons or spin–orbit coupling, but for the values that name the coupling", "program": "dft", "known_error": "In our tests on 150 semiconductors to which it gave 1 to 4 eV, HSE06 missed the measured gap by 0.3 eV on average, and was up to about 1 eV too narrow in ionic ones."}, "notes": ["The change that spin–orbit coupling makes to the gap is from HSE06 made self-consistent with it.", "In our tests on 16 gaps under 4 eV, HSE06 with the coupling was 0.2 eV narrower than measured on average, and it can be 1 eV narrower in an ionic crystal."], "structure": {"cell": {"a": 6.75, "c": 11.151}, "sites": [["Na", "2a", 0, 0, 0], ["Li", "2c", 0, 0.5, 0.25], ["Al", "2b", 0, 0, 0.5], ["Al", "2d", 0, 0.5, 0.75], ["Te", "8g", 0.2123, 0.2387, 0.632]], "relaxed_in": "r²SCAN+rVV10", "starting_structure": "a calculated one from the Open Quantum Materials Database"}, "values": {"band_gap_eV": 3.22, "gap_type": "direct", "valence_top_at": "Γ", "conduction_bottom_at": "Γ", "least_direct_gap_eV": 3.22, "band_gap_with_spin_orbit_eV": 3.0, "least_direct_gap_with_spin_orbit_eV": 3.0}, "ground_state": {"method": "r²SCAN+rVV10", "program": "dft", "energy_above_hull_meV_per_atom": 21, "band_gap_eV": 2.8, "band_gap_with_spin_orbit_eV": 2.6, "magnetic_order": "none"}, "run_times": {"this_property": ["HSE06 single point with band energies (8 atoms, 32 k-points, bands at 6 k-points): 9 s on 16 vCPUs (AMD EPYC).", "HSE06 single point (8 atoms, 16 k-points): 9 s on 16 vCPUs (Intel Xeon).", "HSE06+SOC single point (8 atoms, 16 k-points): 34 s on 16 vCPUs (Intel Xeon).", "Together these used 14 vCPU-minutes."]}}